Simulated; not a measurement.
{"formula": "Sr2Ag4Zn", "space_group": "P2_1/m", "property": "relaxed structure and formation energy", "method": {"name": "r²SCAN", "program": "dft", "known_error": "On alloys and other crystals with few anions or none in our tests, it missed measured formation enthalpies by 0.05 eV per atom and volumes by 1.5% on average. Its competing phases and elements may have used any of our builds. Put on one zero, their energies agreed within 0.13 meV per atom in nine of ten, but about one magnetic run in fifty ended in another state."}, "notes": ["A learned potential took the relaxation's first steps, and DFT finished it. No distortion of lower symmetry was looked for, except any that an order of spins or orbitals brings, so the crystal may be unstable against one.", "The hull is built from a list of measured and predicted phases of these elements, in the same method. Most of those were relaxed by a learned potential and then loosely by DFT, which in a few left the potential's cell as it was.", "In our tests the cohesive energies of 22 transition metals missed by 0.4 eV per atom on average, and a compound carries its elements' errors in proportion.", "The states at the Fermi level are averaged over about 0.1 eV.", "A label such as Sr1 counts that element's sites, in the structure's order.", "The formation energy is relative to fcc Sr (ferromagnetic in r²SCAN, unlike the real metal; the moments lower that metal by about 8 meV per Sr atom), fcc Ag and hcp Zn.", "Our list of phases has no other structure of this formula, so none was compared."], "structure": {"cell": {"a": 6.11, "b": 6.393, "c": 9.012, "beta": 103.94}, "sites": [["Sr", "2e", 0.1272, 0.25, 0.401], ["Sr", "2e", 0.7306, 0.25, 0.9717], ["Ag", "2e", 0.274, 0.25, 0.0751], ["Ag", "2e", 0.7075, 0.25, 0.5944], ["Ag", "4f", 0.4039, 0.5317, 0.6957], ["Zn", "2e", 0.1302, 0.25, 0.7746]], "relaxed_in": "r²SCAN", "before_relaxation": {"source": "a calculated one from the Alexandria database", "space_group": "P2_1/m", "cell": {"a": 6.175, "b": 6.456, "c": 9.077, "beta": 103.58}, "sites": [["Sr", "2e", 0.1289, 0.25, 0.4022], ["Sr", "2e", 0.7275, 0.25, 0.9725], ["Ag", "2e", 0.2687, 0.25, 0.0761], ["Ag", "2e", 0.7063, 0.25, 0.5939], ["Ag", "4f", 0.4019, 0.5308, 0.6972], ["Zn", "2e", 0.125, 0.25, 0.7748]]}}, "values": {"formation_energy_eV_per_atom": -0.229, "energy_above_hull_meV_per_atom": 43, "cohesive_energy_eV_per_atom": 2.59, "band_gap_eV": 0.0, "states_at_fermi_level_per_eV_per_atom": 0.39, "unenhanced_sommerfeld_coefficient_mJ_per_K2_per_mol_of_atoms": 0.93, "density_g_per_cm3": 6.53, "volume_Å3_per_atom": 24.4, "magnetic_order": "none", "dimensions_of_bonding": 3, "is_polar": false, "nearest_neighbours_Å": {"Ag–Zn": 2.64, "Sr–Ag": 3.15}, "neighbours": {"Sr1": "11 Ag at 3.27 to 3.55 Å, 3 Zn (1 at 3.36 and 2 at 3.74 Å) and 3 Sr (1 at 4.04 and 2 at 4.14 Å)", "Sr2": "9 Ag at 3.15 to 3.58 Å, 2 Zn at 3.35 and 3.67 Å and 1 Sr at 4.04 Å [2 more Zn at 3.90 Å]", "Ag1": "1 Zn at 2.64 Å, 2 Ag at 2.85 Å and 5 Sr at 3.15 to 3.27 Å", "Ag2": "1 Zn at 2.70 Å, 4 Ag (2 at 2.89 and 2 at 2.90 Å) and 5 Sr at 3.35 to 3.55 Å", "Ag3": "1 Zn at 2.67 Å, 4 Ag at 2.79 to 2.90 Å and 5 Sr at 3.32 to 3.58 Å", "Zn": "4 Ag (1 at 2.64, 2 at 2.67 and 1 at 2.70 Å) and 5 Sr at 3.35 to 3.74 Å"}, "lowest_mixture_of_other_formulas": [{"formula": "SrAg2", "space_group": "Imma", "share_of_atoms": 0.775, "formation_energy_eV_per_atom": -0.287, "structure_is_from": "the Materials Project"}, {"formula": "Sr4Zn51", "space_group": "R-3", "share_of_atoms": 0.125, "formation_energy_eV_per_atom": -0.219, "structure_is_from": "the Materials Project"}, {"formula": "Sr2Ag6Zn3", "space_group": "R-3c", "share_of_atoms": 0.1, "formation_energy_eV_per_atom": -0.226, "structure_is_by_analogy": true}], "energy_above_that_mixture_meV_per_atom": 43}, "notes_on_the_results": {"notes": ["No lower state came from starting with parallel spins."]}, "run_times": {"relaxation_and_ground_state": ["The learned potential PET-MAD, first guess at the structure, which DFT may not use (14 atoms): 11 s on 4 vCPUs (AMD EPYC).", "r²SCAN single point, 2 runs (14 atoms): 13 s (24 k-points, spin-polarised) and 18 s (90 k-points, light settings) on 4 vCPUs (AMD EPYC).", "r²SCAN single point, 3 runs (14 atoms): from 10 s (90 k-points, spin-polarised, light settings) to 20 s (270 k-points) on 16 vCPUs (AMD EPYC), summing to 41 s.", "r²SCAN relaxation (14 atoms, 120 k-points, 4 steps): 15 s on 16 vCPUs (AMD EPYC).", "r²SCAN single point with band energies (14 atoms, 150 k-points, bands at 216 k-points): 24 s on 16 vCPUs (AMD EPYC).", "Together these used 24 vCPU-minutes."]}}